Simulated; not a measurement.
{"formula": "CaAgGe2O6", "space_group": "C2/c", "property": "surface energy and band edges", "of": {"face": "(0 1 0)", "termination": "2 O, with Ag at 0.14 Å beneath it as cut"}, "method": {"name": "r²SCAN on a slab, with HSE06 for the band edges that are marked so", "program": "dft", "known_error": "Magnets with a gap are untested, and on ten faces of other crystals ionisation energies were on average 0.8 eV too low in r²SCAN and 0.4 eV off in HSE06, and up to 1.7 and 1.1 too low."}, "notes": ["The slab was started in the crystal's magnetic order, and no other was tried at the face.", "The band edges are the crystal's own, and leave out the face's states in the gap.", "The moments are sizes, for each element's outermost atoms, however deep those lie. Each is within a sphere whose radius is about 0.4 of its atom's shortest bond, so a change in that bond at the face changes the value by that alone.", "The cut parts a slightly buckled plane of atoms, and a face that ends in the whole plane can have very different values.", "The cut breaks 7.1 Ag–O (2.39 Å) and 7.1 Ca–O (2.29 Å) bonds per nm², for the two new faces together.", "The slab's atoms weren't shaken in DFT, so any distortion that orders the orbitals at the face may have been missed. In our tests with a U on six faces whose ions have a choice of orbitals, shaking lowered two surface energies, by 12 and 23%.", "The slab is bare and stoichiometric. A learned potential (PET-OMat) chose its cut and starting positions, from which r²SCAN relaxed it, with its middle held. A reconstruction may have been missed.", "The remaining notes are on the crystal's structure and ground state.", "r²SCAN can choose the wrong magnetic order, or give one to a crystal that really has none."], "caution": "The crystal's structure or ground state is in some doubt; see the notes after the results.", "values": {"surface_energy_J_per_m2": 0.77, "ionisation_energy_eV": 6.63, "electron_affinity_eV": 5.87, "ionisation_energy_hse06_eV": 7.49, "electron_affinity_hse06_eV": 5.47, "gap_at_face_eV": 0.63, "filled_surface_states_above_valence_top_eV": 0.13, "tensile_surface_stress_averaged_over_directions_N_per_m": 0.6, "outer_atoms_move_out_from_slab_middle_A": {"O": -0.09}, "moment_within_spheres_of_topmost_atoms_μB": {"Ag": 0.31}, "their_moment_within_spheres_in_the_crystal_μB": {"Ag": 0.42}}, "structure": {"cell": {"a": 10.498, "b": 9.696, "c": 5.679, "beta": 108.54}, "sites": [["Ag", "4e", 0, 0.2271, 0.25], ["Ca", "4e", 0, 0.6016, 0.25], ["Ge", "8f", 0.2013, 0.0835, 0.7215], ["O", "8f", 0.1249, 0.4154, 0.1628], ["O", "8f", 0.1257, 0.2413, 0.6181], ["O", "8f", 0.1372, 0.0279, 0.9611]], "relaxed_in": "r²SCAN", "starting_structure": "a calculated one from the Alexandria database", "slab": {"atoms": 200, "thickness_A": 24.2, "surface_cell": {"a": 10.23, "b": 11.36, "gamma": 76.8}}}, "ground_state": {"method": "r²SCAN", "program": "dft", "energy_above_hull_meV_per_atom": 67, "magnetic_order": "antiferromagnetic", "kind_of_order_is_decided_in_this_method": false}, "notes_on_the_results": {"notes": ["The remaining notes are on the crystal's structure and ground state.", "The magnetic order is undecided, since the lowest states are too close to rank with confidence.", "The gap depends on the order: in r²SCAN and on the same k-points, another state, with a net moment of 1.0 μB per formula unit, has a gap that is 0.15 eV narrower.", "Without a U, the gap in r²SCAN of a compound with moments on an open d shell can be several times too narrow."]}, "run_times": {"this_property": ["The learned potential PET-OMat, first guess at the structure, which DFT may not use (40 atoms): 12 s on 4 vCPUs (Intel Xeon).", "The learned potential PET-OMat, screening and relaxations of candidate slabs, 6 runs: from 10 s (at most 96 atoms) to 27 min (at most 200 atoms, 8 faces) on 16 vCPUs (AMD EPYC), summing to 52 min.", "r²SCAN relaxation in a fixed cell, 6 runs (spin-polarised, cell with vacuum): from 92 s (80 atoms, 9 k-points, 7 steps) to 8.3 min (200 atoms, 4 k-points, 9 steps) on 16 vCPUs (AMD EPYC), summing to 21 min.", "r²SCAN single point, 11 runs (spin-polarised): from 33 s (40 atoms, 63 k-points) to 5.2 min (200 atoms, 9 k-points, cell with vacuum) on 16 vCPUs, summing to 22 min.", "r²SCAN single point with band energies, 5 runs (spin-polarised): from 15 s (40 atoms, 18 k-points, bands at 1 k-point) to 13 min (200 atoms, 9 k-points, bands at 14 k-points, cell with vacuum) on 16 vCPUs (AMD EPYC), summing to 25 min.", "HSE06 single point with band energies (40 atoms, 18 k-points, bands at 4 k-points, spin-polarised): 2.1 min on 32 vCPUs (Intel Xeon).", "HSE06 single point, 2 runs (4 k-points, spin-polarised, cell with vacuum): 3.9 min (80 atoms) and 12 min (120 atoms) on 16 vCPUs (AMD EPYC).", "Together these used 37 vCPU-hours.", "These runs were for 3 cuts of its faces together."]}}